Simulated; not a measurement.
{"formula": "Ag8In2Ga3", "space_group": "P2/m", "property": "optical response and colour of a metal", "method": {"name": "r²SCAN", "program": "dft", "known_error": "In our tests on 21 metals, its reflectance near 633 nm missed the measured one by 4 percentage points in the median, but by 19 to 28 in copper, TiN and AuAl₂, and in an earlier test by 38 in VN."}, "notes": ["The spectrum is that of independent particles, without local fields or spin–orbit coupling. The free electrons' damping isn't calculated, but taken as 0.1 eV. The transitions between bands are smeared by 0.1 eV, and their lifetimes, which would smooth peaks and dips, are left out.", "A reflectance is a flat surface's at normal incidence, and the colour is that of its mirror reflection in daylight. They and ε are means over polarisations. The film is free-standing and has that mean ε, and the sunlight is AM1.5G. The sphere is far smaller than the wavelength, and a value for a range is a mean over photon energy.", "r²SCAN puts the filled d bands of Ag too high, so any transitions from them begin too low, in a true metal by some tenths of an eV.", "The lowest plasmon is taken as the first energy at which ε₁ rises through zero with an ε₂ under 2, or under 5 if that zero is sharp. The strongest peak of energy loss can lie far higher. Over 8 eV ε₁ often grazes zero, so the plasmon can be many eV wide, and another zero could have counted. Its energy hasn't been tested against measurement."], "values": {"unscreened_plasma_energy_of_free_electrons_eV": 5.55, "least_unscreened_plasma_energy_over_polarisations_eV": 5.02, "polarisation_of_plasmon_and_onset": "in the direction in which the crystal conducts best", "lowest_plasmon_eV": 9.34, "interband_onset_eV": null, "reflectance_percent": {"450 nm": 76, "550 nm": 76, "633 nm": 77, "650 nm": 77}, "permittivity_at_633_nm": {"ε1": -20, "ε2": 18}, "interband_ε2": {"0.5 eV": 155, "0.75 eV": 78, "1 eV": 46, "1.25 eV": 35, "1.5 eV": 30, "2 eV": 17, "3 eV": 7.2, "5 eV": 3.3}, "plasmonic_quality_−ε1/ε2_at_633_nm": 1.1, "colour_CIELAB": {"L*": 90, "a*": 0, "b*": 1, "C*": 1}, "sunlight_absorbed_by_an_opaque_piece_percent": 21, "daylight_through_a_10_nm_film_percent": 21, "width_of_hyperbolic_range_eV": 0.0, "absorption_of_a_small_sphere_in_water_um2_per_um3": {"400 to 700 nm": 11, "700 to 1350 nm": 2.5}, "mean_interband_ε2_from_800_to_2500_nm": 59}, "structure": {"cell": {"a": 9.471, "b": 3.042, "c": 9.512, "beta": 118.97}, "sites": [["Ag", "2m", 0.2138, 0, 0.3129], ["Ag", "2m", 0.3444, 0, 0.8639], ["Ag", "2n", 0.1711, 0.5, 0.5548], ["Ag", "2n", 0.2898, 0.5, 0.0891], ["In", "2m", 0.4661, 0, 0.6432], ["Ga", "1a", 0, 0, 0], ["Ga", "2n", 0.0588, 0.5, 0.766]], "relaxed_in": "r²SCAN", "starting_structure": "a calculated one from the Alexandria database"}, "ground_state": {"method": "r²SCAN", "program": "dft", "energy_above_hull_meV_per_atom": 68, "magnetic_order": "none"}, "notes_on_the_results": {"notes": ["The free electrons' plasma energy is 5.55 eV (6.0 along b, 5.6 at 53° from c and 5.0 at 24° from a). The plasmon is given for light polarised in the direction in which the crystal conducts best. With the transitions between bands, the lowest plasmon lies at 9.34 eV, where that polarisation's ε₁ rises through zero and ε₂, with the free electrons' part, is 1.6.", "For light polarised in the direction in which the crystal conducts best, the ε₂ of the transitions between bands is already over 1 at 0.3 eV, the lowest energy that is looked at, so no onset is given. A clear window, in which it stays under 1 just above the plasmon, is looked for only where the plasmon lies under 5 eV.", "At 633 nm, by axis, ε is −26 + 12i along b, −26 + 17i at 12° from c and −8.8 + 25i at 41° from a. Depending on the polarisation, the reflectance runs from 65 to 86%, a contrast of 21 points.", "The absorption of a small sphere of it in water has no strong, clear peak between 0.5 and 5 eV, but rises to 147 μm² per μm³ by 5 eV. The sphere's plasmon needs ε₁ near −3.5 and a small ε₂."]}, "run_times": {"this_property": ["r²SCAN single point with independent-particle optics (13 atoms, 240 k-points, 120-point k-mesh for the optics, 180 bands, k·p interpolation between the k-points): 38 s on 16 vCPUs (AMD EPYC)."]}}